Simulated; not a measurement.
{"formula": "SrZrO3", "space_group": "Pnma", "property": "point defect", "of": {"defect": "interstitial H"}, "method": {"name": "HSE06 supercell at one k-point, with the atoms relaxed from where r²SCAN left them after a search in PBEsol, and corrected for its size, with r²SCAN's changes of energy in a larger supercell of 200 atoms", "program": "VASP 6.6.1, with our DFT code for the band gap and the permittivities, and pydefect 0.10.1 for the correction", "known_error": "Hydrogen's levels were 0.09 eV from measured ones on average in eight semiconductors, though in wide gaps it came out deep where a shallow state is also seen; those tests had no larger supercell and no relaxation in the hybrid."}, "notes": ["Charges from +1 to −1 were calculated, in a supercell of 80 atoms whose images lie 11.6 Å apart. There, at one mean-value k-point, away from Γ, VASP relaxed 22 defect structures with PBEsol, and then, with r²SCAN, the best at each charge that the defect held. A relaxation stops, often at its first step in the second functional, once it is predicted to gain under 4 meV more in the first or 8 meV in the second, and that gain is counted. One that runs out of steps may have up to 50 meV left. The size correction (after Kumagai and Oba) uses a static permittivity of 33 to 38 by axis.", "Only its likeliest places were calculated, so a lower one may have been missed. Only the nearest neighbours are listed, so longer bonds may be left out.", "The remaining notes are on the crystal's structure and ground state.", "The gap in r²SCAN is typically 20 to 30% too narrow, by our tests."], "caution": "Some of these results are doubtful; see the notes after them.", "values": {"host_band_gap_eV": 5.31, "stable_charges": [1, -1], "transition_levels": [{"charges": "+1/-1", "above_valence_band_eV": 4.18, "below_conduction_band_eV": 1.13}]}, "structure": {"cell": {"a": 5.839, "b": 8.209, "c": 5.794}, "sites": [["Sr", "4c", 0.0303, 0.25, 0.4933], ["Zr", "4a", 0, 0, 0], ["O", "4c", 0.4814, 0.25, 0.5744], ["O", "8d", 0.2147, 0.5393, 0.7145]], "relaxed_in": "r²SCAN", "starting_structure": "a measured one from the Crystallography Open Database"}, "ground_state": {"method": "r²SCAN", "program": "our DFT code", "energy_above_hull_meV_per_atom": 0, "magnetic_order": "none"}, "notes_on_the_results": {"notes": ["VASP then relaxed the perfect cell and four of the defect's structures in HSE06, on the same lattice. The perfect cell's atoms moved by up to 0.01 Å, which gained 0.02 eV, and the defect's structures were given the same moves beforehand. The valence-band top is the perfect cell's highest level, moved by r²SCAN's step from its k-point to the true top, and the gap of 5.3 eV is HSE06's by our DFT code.", "With r²SCAN, VASP also relaxed the states that are stable or nearly so in a larger supercell, of 200 atoms whose images lie 15.4 Å apart, and corrected them likewise. That changed their energies by +0.01 eV at +1, +0.01 eV at 0 and +0.06 eV at −1. HSE06 wasn't run in that cell, and its energies at those charges are given the same changes.", "As the Fermi level rises through the gap, the defect's charge goes from +1 to −1. (+1/−1) lies 4.18 eV above the valence-band top and 1.13 eV below the conduction-band bottom. It takes more than one electron at once (negative U), and there the charge 0 lies 1.13 eV higher by a hydrogen-like estimate.", "Counting from the valence-band top, the study from r²SCAN's energies, in the same gap, has (+1/−1) at 4.10 eV.", "At a charge of +1, it has 1 O at 0.98 Å. At a charge of −1, it has 2 Zr at 2.12 Å, 3 O at 2.15 to 2.32 Å and 2 Sr at 2.34 to 2.50 Å.", "The defect's own relaxation in HSE06 gained 0.01 eV at +1, 0.02 eV at 0 and 0.02 eV at −1.", "From H₂ gas at 1000 K and 1 bar, whatever else that would form, H⁺ costs −1.93 eV with the Fermi level at the valence-band top.", "HSE06 often makes so wide a gap too narrow, by a few tenths of an eV or, in the widest, by over 2 eV, so levels may lie further from one edge or both than is given, and one just inside the true gap may be missed."]}, "run_times": {"this_property": ["Our DFT code, r²SCAN single point (20 atoms, 36 k-points): 6 s on 4 vCPUs (Intel Xeon 6975P-C).", "Our DFT code, HSE06 single point with band energies (20 atoms, 24 k-points, bands at 7 k-points): 3.4 min on 16 vCPUs (Intel Xeon).", "Our DFT code, r²SCAN single point with band energies (20 atoms, 64 k-points, bands at 4 k-points): 8 s on 4 vCPUs (AMD EPYC 9R45).", "Our DFT code, r²SCAN DFPT Γ-point phonons, permittivity and Born charges with their ground state (20 atoms, 36 k-points, further k-points of its own for the field's response): 36 s on 16 vCPUs (Intel Xeon).", "pydefect, finite-size charge corrections, 29 runs: 2 to 3 s each on 4 vCPUs, summing to 64 s.", "Its runs, timed or not, include those on the perfect crystal, and the semilocal search for the defect's structures."]}}